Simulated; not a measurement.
{"step": "SiHF2* → SiHF* + F*", "face": "CoSi(100)", "about": "Part of a network of reactions for the thermal atomic layer deposition of CoSi on itself. The slab was cut from the crystal at rev-vdW-DF2's lattice (a = 4.419 Å), and is 7.5 Å thick, with its lowest 50% of atoms held and Co and Si outermost. In rev-vdW-DF2 it had the lowest surface energy, by only 1 to 3%, of 29 endings of 6 low-index faces that aren't polar, each in its smallest cell, at chemical potentials midway between those of the film's equilibria with its two neighbouring solids. In rev-vdW-DF2's tests of this slab with Cl, CO and an adatom, a finer k-mesh than the energies' moved an energy of adsorption by up to 0.008 eV (0.5%), a wider cell (where the site was the same) by 0.005 eV (0.3%), and more held layers by 0.01 eV (0.7%), where the percentages are of those energies' mean size. The clean slab has no moment in rev-vdW-DF2, but r²SCAN+rVV10 has a magnetic state that is 20 meV an atom lower, which isn't used.", "method": "Plane-wave PAW DFT in our DFT code. rev-vdW-DF2 made the structures and vibrations, from starts that learned potentials proposed, and r²SCAN+rVV10, optB88-vdW and RPBE are single points on those structures. optB88-vdW is close kin to rev-vdW-DF2, so their agreement shows little, and RPBE has no dispersion, so it binds large fragments too weakly. A star marks what is adsorbed. Each fragment is alone in its cell on a clean face, where a film that grows is crowded and rough. Energies are electronic, with no zero-point energy unless they say so. The slab is Co48Si48, with its lowest 48 atoms held, in a cell of 1.17 nm² by 22.5 Å, with a dipole correction. Its k-mesh is 2×2 shifted for structures and 3×3 for energies, which are extrapolated from a Gaussian smearing of 0.2 eV. Each energy had a search for lower electronic states. rev-vdW-DF2's also tested for a magnet, and the other methods have spin only where it found one. Wavenumbers are with the slab held still, so by the reduced mass the stretch of a bond to one of its atoms is too low, by up to about half where that atom is much the lighter. Reactants and products are each at their lowest found, and apart, from runs that aren't among those timed here. Atoms count as bonded within 1.22 times the sum of their covalent radii plus 0.1 Å, and hollows of different stacking aren't told apart.", "search": "The learned potential PET-MAD began 18 scans and 40 guesses with the bonds half made, and refined the lowest, which it also tried at 24 other places. Another learned potential climbed from 32 copies of the lowest tops. DFT tried 4 of the lowest paths, and a lower one may exist. Moves between sites and conformers are taken to be faster than the step. One calculator jumped between all these structures, which is the likely cause of any warning on its trajectory's energy.", "known_errors": ["Against 15 barriers of small molecules on Ru, Rh, Ir and NiAl, derived from measurements (three are those of functionals that match molecular beams, one of them RPBE), the mean absolute error was 0.41 eV (46% of the mean size) in rev-vdW-DF2, 0.50 (55%) in r²SCAN+rVV10, 0.35 (39%) in optB88-vdW and 0.16 (18%) in RPBE. On average rev-vdW-DF2 put the 7 from the gas 0.56 eV (77%) too low, the 5 splittings on the surface 0.29 eV (31%) too low and the 3 recombinations 0.28 eV (22%) too high. In rev-vdW-DF2, 29 differences between them of over 0.2 eV (0.87 on average) were 58% off, and 86% had the right sign. So rev-vdW-DF2 missed our pass mark (0.2 eV and 25%, with differences under 50% off and 85% right in sign). RPBE met it. Trends between faces are barely tested. No measured case had a halogen, a precursor or a large ligand, or was on Mo or a silicide.", "A random 162 steps were searched again on PET-MAD alone, about three times as hard and from another seed. In rev-vdW-DF2 its top was over 0.1 eV lower (about 14% of a typical barrier) in 24, and that much higher in 11. Only 10 of the lower ones were converged saddles that lead to the products, and those were at most 0.5 eV lower.", "As a test of the program alone, VASP made r²SCAN+rVV10 single points on the same structures for 1099 steps of smaller fragments without spin. Its barriers differed from our DFT code's by a mean 0.004 eV (0.6% of their mean size), and by at most 0.03."], "outcome": "The top is a saddle that was converged on DFT's forces, with a negative curvature along its mode. DFT relaxations from its two sides gave the structures before and after it. Those could stop at 0.05 eV/Å, so either may be a shelf and no true minimum.", "top_above_the_reactants_eV": {"rev-vdW-DF2": 0.68, "r²SCAN+rVV10": 0.72, "optB88-vdW": 0.7, "RPBE": 0.73, "range": "0.05 eV, 7% of their mean size (0.04 eV without RPBE)"}, "reaction_energy_eV": {"rev-vdW-DF2": 0.57, "r²SCAN+rVV10": 0.58, "optB88-vdW": 0.58, "RPBE": 0.54, "range": "0.04 eV, 7% of their mean size (0.01 eV without RPBE)", "signs": "agree"}, "rates": {"about": "By transition-state theory, at kT/h over the highest in free energy of the top and the two sides, with no tunnelling, diffusion or count of equivalent paths. Where two fragments meet, a constant is per site, and is to be multiplied by both coverages. The adsorbate's atoms vibrate harmonically on a rigid slab, with imaginary modes and those under 50 cm⁻¹ raised to that, which understates the entropy of what is loosely bound.", "°C": [200, 300, 400], "forward": {"rev-vdW-DF2_zero_point_change_to_the_top_eV": -0.04, "rev-vdW-DF2_prefactor_over_the_top_at_300_°C_per_s": "3.4e+12", "log10_rate_constant_per_s": {"rev-vdW-DF2": [5.6, 6.9, 7.7], "r²SCAN+rVV10": [5.2, 6.5, 7.5], "optB88-vdW": [5.5, 6.7, 7.6], "RPBE": [5.2, 6.5, 7.4], "range": [0.4, 0.4, 0.3], "range_without_RPBE": [0.4, 0.4, 0.2]}}, "backward": {"rev-vdW-DF2_zero_point_change_to_the_top_eV": -0.01, "rev-vdW-DF2_prefactor_over_the_top_at_300_°C_per_s": "2.3e+12", "log10_rate_constant_per_s": {"rev-vdW-DF2": [11.3, 11.5, 11.6], "r²SCAN+rVV10": [10.9, 11.2, 11.4], "optB88-vdW": [11.2, 11.4, 11.5], "RPBE": [10.5, 10.8, 11.0], "range": [0.8, 0.7, 0.6], "range_without_RPBE": [0.4, 0.3, 0.2]}}}, "in_rev-vdW-DF2": {"apart": {"SiHF2*": "Si to 2 Co and 2 Si; H to 1 Co", "F*": "F to 1 Si", "SiHF*": "Si to 2 Co and 1 Si; H to 1 Co"}, "along_the_path": {"before": {"eV_against_the_top_on_the_structures_mesh": -0.7, "parting_F1–Si2_Å": 1.62, "bonded": "Si to 2 Co and 2 Si; H to 1 Co"}, "top": {"eV_against_the_top_on_the_structures_mesh": 0.0, "parting_F1–Si2_Å": 2.21, "bonded": "F to 1 Si; Si to 2 Co and 1 Si; H to 1 Co"}, "after": {"eV_against_the_top_on_the_structures_mesh": -0.08, "parting_F1–Si2_Å": 2.85, "bonded": "F to 1 Si; Si to 2 Co and 1 Si; H to 1 Co"}}, "at_the_top": {"bonds_to_the_slab_Å": {"F1–Si(s)": [1.76], "Si2–Co(s)": [2.2, 2.22], "Si2–Si(s)": [2.41], "H3–Co(s)": [1.61]}, "own_bonds_Å": {"F1–Si2": 2.21, "Si2–H3": 1.72, "Si2–F4": 1.6}, "bader_charge_e": -0.5, "bader_charges_e": {"F1": -0.87, "Si2": 1.65, "H3": -0.43, "F4": -0.84}, "work_function_eV": {"clean": 4.79, "with_it": 5.04}, "d_band_centre_of_the_bonded_atoms_when_clean_eV": -1.2, "largest_move_of_a_slab_atom_Å": 0.23, "wavenumbers_cm-1": "146i 106 120 175 207 275 302 456 481 876 933 1592", "structure_Å": "F1 0.00 0.00 1.72; Si2 -1.59 -1.47 1.26; H3 -3.03 -0.60 1.62; F4 -1.25 -1.98 2.74; Si(s) 0.69 0.07 0.10; Co(s) -0.90 -1.52 -0.83; Si(s) -2.57 -3.24 -0.05; Co(s) -3.38 -0.91 0.07"}}, "run_times": ["a search for a fragment's poses with the learned potential PET-MAD (100 atoms): 255 s on 16 vCPUs (AMD EPYC).", "a search for a step's saddles with the learned potential PET-MAD (100 atoms): 384 s on 16 vCPUs (AMD EPYC).", "rev-vdW-DF2 search for a saddle and its ends in our DFT code, with the learned potential PET-MAD choosing the steps, 2 runs (100 atoms): 270 to 546 s each on 16 vCPUs (AMD EPYC).", "rev-vdW-DF2 relaxation of a slab in our DFT code (96 atoms): 26 s on 16 vCPUs (AMD EPYC).", "rev-vdW-DF2 single point on a slab in our DFT code, with a search for lower electronic states, 3 runs (96 to 100 atoms): 20 to 380 s each on 16 vCPUs (AMD EPYC).", "r²SCAN+rVV10 single point on a slab in our DFT code, with a search for lower electronic states, 2 runs (96 to 100 atoms): 127 to 140 s each on 16 vCPUs (AMD EPYC).", "optB88-vdW single point on a slab in our DFT code, with a search for lower electronic states, 2 runs (96 to 100 atoms): 38 to 45 s each on 16 vCPUs (AMD EPYC).", "RPBE single point on a slab in our DFT code, with a search for lower electronic states, 2 runs (96 to 100 atoms): 27 to 33 s each on 16 vCPUs (AMD EPYC).", "searches for saddles and their ends with a learned potential, and not DFT (100 atoms): 19 s on one shared H100.", "rev-vdW-DF2 force constants of an adsorbate by finite differences in our DFT code (100 atoms): 345 s on 16 vCPUs (AMD EPYC)."]}